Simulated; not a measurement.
{"step": "TiBr4* + Si* → TiBr3* + SiBr*", "face": "C54-TiSi₂(111)", "about": "Part of a network of reactions for the thermal atomic layer deposition of TiSi2 on itself. The slab was cut from the crystal at rev-vdW-DF2's lattice (a = 4.805, b = 8.267, c = 8.541 Å), and is 6.9 Å thick, with its lowest 42% of atoms held and Si outermost. In rev-vdW-DF2 it had the lowest surface energy of 26 endings of 9 low-index faces that aren't polar, each in its smallest cell, at chemical potentials midway between those of the film's equilibria with its two neighbouring solids. In rev-vdW-DF2's tests of this slab with Cl, CO and an adatom, a finer k-mesh than the energies' moved an energy of adsorption by up to 0.01 eV (1.1%), a wider cell (where the site was the same) by 0.006 eV (0.5%), and more held layers by 0.04 eV (3.5%), where the percentages are of those energies' mean size. The film is taken to be this form of the crystal, though it may grow in another, or be amorphous.", "method": "Plane-wave PAW DFT in our DFT code. rev-vdW-DF2 made the structures and vibrations, from starts that learned potentials proposed, and r²SCAN+rVV10, optB88-vdW and RPBE are single points on those structures. optB88-vdW is close kin to rev-vdW-DF2, so their agreement shows little, and RPBE has no dispersion, so it binds large fragments too weakly. A star marks what is adsorbed. Each fragment is alone in its cell on a clean face, where a film that grows is crowded and rough. Energies are electronic, with no zero-point energy unless they say so. The slab is Ti24Si48, with its lowest 30 atoms held, in a cell of 1.36 nm² by 25 Å, with a dipole correction. Its k-mesh is 2×2 shifted for structures and 3×3 for energies, which are extrapolated from a Gaussian smearing of 0.2 eV. Each energy had a search for lower electronic states. rev-vdW-DF2's also tested for a magnet, and the other methods have spin only where it found one. Wavenumbers are with the slab held still, so by the reduced mass the stretch of a bond to one of its atoms is too low, by up to about half where that atom is much the lighter. Reactants and products are each at their lowest found, and apart, from runs that aren't among those timed here. For a metal complex that any cycle doses, a whole silane, H2, O2, O3 and N2O, that is only among the forms in which it lands from the gas. Atoms count as bonded within 1.22 times the sum of their covalent radii plus 0.1 Å, and hollows of different stacking aren't told apart.", "search": "The learned potential PET-MAD began 18 scans and 40 guesses with the bonds half made, and refined the lowest, which it also tried at 24 other places. Another learned potential climbed from 32 copies of the lowest tops. DFT tried 3 of the lowest paths, and a lower one may exist. Moves between sites and conformers are taken to be faster than the step. One calculator jumped between all these structures, which is the likely cause of any warning on its trajectory's energy.", "known_errors": ["Against 15 barriers of small molecules on Ru, Rh, Ir and NiAl, derived from measurements (three are those of functionals that match molecular beams, one of them RPBE), the mean absolute error was 0.41 eV (46% of the mean size) in rev-vdW-DF2, 0.50 (55%) in r²SCAN+rVV10, 0.35 (39%) in optB88-vdW and 0.16 (18%) in RPBE. On average rev-vdW-DF2 put the 7 from the gas 0.56 eV (77%) too low, the 5 splittings on the surface 0.29 eV (31%) too low and the 3 recombinations 0.28 eV (22%) too high. In rev-vdW-DF2, 29 differences between them of over 0.2 eV (0.87 on average) were 58% off, and 86% had the right sign. So rev-vdW-DF2 missed our pass mark (0.2 eV and 25%, with differences under 50% off and 85% right in sign). RPBE met it. Trends between faces are barely tested. No measured case had a halogen, a precursor or a large ligand, or was on Mo or a silicide.", "In all 26 whole reactions that were checked against tabulated enthalpies (of metal halides, carbonyls and RuO₄), all four methods put the way from the gaseous precursor to the film too far uphill, by a mean 1.6 to 1.9 eV a molecule (47% to 57% of the mean size). Their spread doesn't show this error, and how it's shared among the steps is unknown.", "A random 162 steps were searched again on PET-MAD alone, about three times as hard and from another seed. In rev-vdW-DF2 its top was over 0.1 eV lower (about 14% of a typical barrier) in 24, and that much higher in 11. Only 10 of the lower ones were converged saddles that lead to the products, and those were at most 0.5 eV lower.", "As a test of the program alone, VASP made r²SCAN+rVV10 single points on the same structures for 1099 steps of smaller fragments without spin. Its barriers differed from our DFT code's by a mean 0.004 eV (0.6% of their mean size), and by at most 0.03."], "outcome": "The top is a saddle that was converged on DFT's forces, with a negative curvature along its mode. DFT relaxations from its two sides gave the structures before and after it. Those could stop at 0.05 eV/Å, so either may be a shelf and no true minimum.", "top_above_the_reactants_eV": {"r²SCAN+rVV10": 0.43, "optB88-vdW": 0.41, "RPBE": 0.23}, "reaction_energy_eV": {"rev-vdW-DF2": -0.18, "r²SCAN+rVV10": -0.07, "optB88-vdW": -0.03, "RPBE": -0.18, "range": "0.15 eV, 130% of their mean size (0.15 eV without RPBE)", "signs": "too near zero to tell"}, "rates": {"about": "By transition-state theory, at kT/h over the highest in free energy of the top and the two sides, with no tunnelling, diffusion or count of equivalent paths. Where two fragments meet, a constant is per site, and is to be multiplied by both coverages. The adsorbate's atoms vibrate harmonically on a rigid slab, with imaginary modes and those under 50 cm⁻¹ raised to that, which understates the entropy of what is loosely bound.", "°C": [200, 300, 400], "forward": {"rev-vdW-DF2_zero_point_change_to_the_top_eV": -0.01, "rev-vdW-DF2_prefactor_over_the_top_at_300_°C_per_s": "2.5e+12", "log10_rate_constant_per_s": {"rev-vdW-DF2": [8.9, 9.5, 10.0], "r²SCAN+rVV10": [8.0, 8.7, 9.3], "optB88-vdW": [8.2, 8.9, 9.5], "RPBE": [10.1, 10.5, 10.8], "range": [2.1, 1.8, 1.5], "range_without_RPBE": [0.9, 0.8, 0.7]}}, "backward": {"rev-vdW-DF2_zero_point_change_to_the_top_eV": -0.01, "rev-vdW-DF2_prefactor_over_the_top_at_300_°C_per_s": "5.6e+11", "log10_rate_constant_per_s": {"rev-vdW-DF2": [6.3, 7.3, 8.0], "r²SCAN+rVV10": [6.6, 7.5, 8.1], "optB88-vdW": [7.1, 7.9, 8.5], "RPBE": [7.4, 8.2, 8.7], "range": [1.1, 0.9, 0.7], "range_without_RPBE": [0.8, 0.6, 0.5]}}}, "in_rev-vdW-DF2": {"apart": {"TiBr4*": "Ti to 2 Si and 1 Ti; Br to 1 Ti (×2)", "Si*": "Si to 3 Si and 2 Ti", "TiBr3*": "Ti to 4 Si and 2 Ti; Br to 1 Ti (×2)", "SiBr*": "Si to 3 Si and 2 Ti"}, "along_the_path": {"before": {"eV_against_the_top_on_the_structures_mesh": -0.08, "parting_Ti1–Br4_Å": 2.44, "forming_Br4–Si6_Å": 3.51, "bonded": "Ti to 2 Si and 1 Ti; Br to 1 Si and 1 Ti; Br to 1 Si (×2); Si to 2 Si and 2 Ti"}, "top": {"eV_against_the_top_on_the_structures_mesh": 0.0, "parting_Ti1–Br4_Å": 2.56, "forming_Br4–Si6_Å": 2.84, "bonded": "Ti to 2 Si and 1 Ti; Br to 1 Si and 1 Ti; Br to 1 Si (×2); Si to 2 Si and 2 Ti"}, "after": {"eV_against_the_top_on_the_structures_mesh": -0.32, "parting_Ti1–Br4_Å": 4.25, "forming_Br4–Si6_Å": 2.29, "bonded": "Ti to 3 Si and 1 Ti; Br to 1 Ti; Br to 1 Si (×2); Si to 2 Si and 2 Ti"}}, "at_the_top": {"bonds_to_the_slab_Å": {"Ti1–Si(s)": [2.64, 2.92], "Ti1–Ti(s)": [2.93], "Br2–Si(s)": [2.69], "Br2–Ti(s)": [2.82], "Br3–Si(s)": [2.51], "Br5–Si(s)": [2.45], "Si6–Si(s)": [2.35, 2.4], "Si6–Ti(s)": [2.7, 2.77]}, "own_bonds_Å": {"Ti1–Br2": 2.73, "Ti1–Br3": 2.71, "Ti1–Br4": 2.56, "Ti1–Br5": 2.71, "Ti1–Si6": 2.59, "Br4–Si6": 2.84}, "bader_charge_e": -1.0, "bader_charges_e": {"Ti1": 1.42, "Br2": -0.53, "Br3": -0.56, "Br4": -0.49, "Br5": -0.54, "Si6": -0.29}, "work_function_eV": {"clean": 4.68, "with_it": 5.21}, "d_band_centre_of_the_bonded_atoms_when_clean_eV": 1.11, "largest_move_of_a_slab_atom_Å": 0.28, "wavenumbers_cm-1": "52i 31 40 53 66 78 85 99 105 111 123 133 175 179 208 237 270 322", "structure_Å": "Ti1 0.00 0.00 1.51; Br2 -0.58 2.67 1.59; Br3 2.32 0.88 2.59; Br4 -1.63 -0.07 3.49; Br5 0.70 -2.44 2.45; Si6 -2.46 -0.33 0.79; Ti(s) 1.30 -0.52 -1.07; Si(s) 0.32 1.78 -0.78; Si(s) -0.19 -2.27 0.18; Ti(s) -1.69 3.34 -0.92; Si(s) 2.60 1.46 0.16; Ti(s) -1.60 0.27 -1.78; Ti(s) -4.55 -0.51 -0.91; Si(s) -2.62 -2.13 -0.71; Si(s) -3.43 1.74 0.06"}}, "notes_on_the_results": {"doubts": ["Si* moves an atom of the slab by 0.77 Å, so it doesn't simply lie on the face as that was cut."]}, "run_times": ["a search for a fragment's poses with the learned potential PET-MAD (77 atoms): 675 s on 16 vCPUs (AMD EPYC).", "a search for a step's saddles with the learned potential PET-MAD (78 atoms): 1,678 s on 16 vCPUs (AMD EPYC).", "rev-vdW-DF2 search for a saddle and its ends in our DFT code, with the learned potential PET-MAD choosing the steps, 2 runs (78 atoms): 352 to 1,007 s each on 16 vCPUs (AMD EPYC).", "rev-vdW-DF2 relaxation of a slab in our DFT code (72 atoms): 25 s on 16 vCPUs (AMD EPYC).", "rev-vdW-DF2 single point on a slab in our DFT code, with a search for lower electronic states, 3 runs (72 to 78 atoms): 14 to 345 s each on 16 vCPUs (AMD EPYC).", "r²SCAN+rVV10 single point on a slab in our DFT code, with a search for lower electronic states, 2 runs (72 to 78 atoms): 85 to 136 s each on 16 vCPUs (AMD EPYC).", "optB88-vdW single point on a slab in our DFT code, with a search for lower electronic states, 2 runs (72 to 78 atoms): 27 to 52 s each on 16 vCPUs (AMD EPYC).", "RPBE single point on a slab in our DFT code, with a search for lower electronic states, 2 runs (72 to 78 atoms): 19 to 37 s each on 16 vCPUs (AMD EPYC).", "searches for saddles and their ends with a learned potential, and not DFT (78 atoms): 33 s on one shared H100.", "rev-vdW-DF2 force constants of an adsorbate by finite differences in our DFT code (78 atoms): 697 s on 16 vCPUs (AMD EPYC)."]}